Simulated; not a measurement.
{"formula": "Y(HSeO3)(SeO3)·2H2O", "space_group": "P2_12_12_1", "property": "band gap under pressure", "method": {"name": "r²SCAN+rVV10, from cells of slightly less and more volume with the shape and atoms relaxed, at 0 K", "program": "dft", "known_error": "In our tests of r²SCAN on nine mostly stiff crystals without moments, the gap's dE/d ln V was on average 1.0 eV from the measured one and its dE/dP 7 meV per GPa, though a soft crystal's error per GPa can be many times that."}, "notes": ["Its molecules, chains or layers are only weakly bound to one another, so the modulus, and any slope per GPa, is rough.", "The remaining notes are on the crystal's structure and ground state.", "The gap in r²SCAN+rVV10 is typically 20 to 30% too narrow, by our tests."], "caution": "Some of these results are doubtful; see the notes after them.", "structure": {"cell": {"a": 6.558, "b": 6.874, "c": 15.908}, "sites": [["Y", "4a", 0.124, 0.1176, 0.2163], ["H", "4a", 0.0246, 0.4265, 0.0986], ["H", "4a", 0.0456, 0.253, 0.8966], ["H", "4a", 0.106, 0.2583, 0.0375], ["H", "4a", 0.1889, 0.1683, 0.5488], ["H", "4a", 0.1815, 0.0759, 0.9167], ["Se", "4a", 0.1299, 0.3242, 0.4242], ["Se", "4a", 0.1528, 0.3777, 0.727], ["O", "4a", 0.0323, 0.8883, 0.6993], ["O", "4a", 0.0608, 0.2082, 0.5192], ["O", "4a", 0.105, 0.9071, 0.0993], ["O", "4a", 0.0871, 0.1674, 0.9423], ["O", "4a", 0.1093, 0.3099, 0.0959], ["O", "4a", 0.1459, 0.1204, 0.3639], ["O", "4a", 0.1866, 0.4396, 0.2596], ["O", "4a", 0.192, 0.7992, 0.2663]], "relaxed_in": "r²SCAN+rVV10", "starting_structure": "a measured one from the Crystallography Open Database"}, "values": {"gap_slope_with_pressure_meV_per_GPa": -3.2, "gap_slope_with_log_volume_eV": 0.12, "least_direct_gap_slope_with_log_volume_eV": 0.15, "hydrostatic_bulk_modulus_GPa": 37.1}, "ground_state": {"method": "r²SCAN+rVV10", "program": "dft", "energy_above_hull_meV_per_atom": 0, "band_gap_eV": 5.05, "magnetic_order": "none"}, "notes_on_the_results": {"notes": ["With 2% less and more volume (steps of 0.02 in ln V), and the shape and atoms relaxed, the pressure changes by +0.79 and −0.69 GPa, which is a bulk modulus of 37.1 GPa. Each 1% of volume changes a by 0.17%, b by 0.27% and c by 0.57%.", "The r²SCAN+rVV10 gap changes by −2 meV when squeezed and by +3 meV when stretched, so dE/d ln V is 0.12 eV and dE/dP is −3.2 meV per GPa.", "The least direct gap changes by −2 meV when squeezed and by +4 meV when stretched, so its dE/d ln V is 0.15 eV and its dE/dP is −4.1 meV per GPa.", "A slope of under 1 eV in the volume is within the method's error, so even its sign is unsure."]}, "run_times": {"this_property": ["r²SCAN+rVV10 relaxation in a fixed cell, 6 runs (64 atoms, 60 k-points): from 1.9 min (6 steps) to 4.0 min (7 steps) on 16 vCPUs (Intel Xeon), summing to 17 min.", "r²SCAN+rVV10 single point with band energies, 3 runs (64 atoms, 18 k-points, bands at 35 k-points): 32 to 51 s each on 16 vCPUs (Intel Xeon), summing to 2.2 min.", "Together these used 5.0 vCPU-hours."]}}